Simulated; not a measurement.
{"formula": "Sb2O5", "space_group": "C2/c", "property": "relaxed structure and ground state", "method": {"name": "SCAN", "program": "VASP 6.6.1", "in_general": "The crystal is relaxed with density functional theory in VASP, a plane-wave PAW code, using SCAN, a meta-GGA functional, with spin. DFT starts from a learned potential's guess (PET-MAD or PET-OMat) where that lies near the starting structure, and from the starting structure too where the guess goes far. A few collinear magnetic orders are tried wherever a moment survives, and the relaxation keeps the starting symmetry unless such an order lowers it. All this is at 0 K, for perfectly ordered crystals, without zero-point energy, spin–orbit coupling, a Hubbard U or long-range dispersion forces. VASP gives the energies, forces and stresses, and our own optimiser moves the atoms and the cell, with the stress corrected for the finite cutoff.", "caveats": ["This is the usual monoclinic Sb₂O₅. An early report has it as cubic."]}, "structure": {"cell": {"a": 12.697, "b": 4.805, "c": 5.451, "beta": 103.66}, "sites": [["Sb", "8f", 0.1381, 0.2409, 0.2809], ["O", "4e", 0, 0.4198, 0.25], ["O", "8f", 0.1026, 0.0857, 0.9508], ["O", "8f", 0.2024, 0.42, 0.624]], "relaxed_in": "SCAN", "starting_structure": "a measured one from the Crystallography Open Database", "before_relaxation": {"space_group": "C2/c", "cell": {"a": 12.646, "b": 4.782, "c": 5.425, "beta": 103.91}, "sites": [["Sb", "8f", 0.1378, 0.2409, 0.2798], ["O", "4e", 0, 0.4194, 0.25], ["O", "8f", 0.1029, 0.0853, 0.949], ["O", "8f", 0.2029, 0.4201, 0.6248]]}}, "values": {"volume_Å3_per_atom": 11.54, "density_g_per_cm3": 6.65, "formation_energy_eV_per_atom": -1.33, "band_gap_eV": 1.24, "least_direct_gap_eV": 1.29, "magnetic_order": "none"}, "measured": ["Measured at an unlisted temperature: a = 12.646 Å, b = 4.782 Å, c = 5.425 Å and β = 103.91° (Jansen, Acta Crystallographica B, 1979; COD 9011205). The relaxed volume is 1.5% larger. In the measured cell, the relaxed fractional coordinates put every atom within 0.02 Å of its measured place."], "notes_on_the_results": {"notes": ["Relaxed Sb₂O₅: space group C2/c, 14 atoms in the primitive cell, 11.54 Å³ per atom, 6.65 g/cm³", "Neighbours: Sb has 6 O at 1.90 to 2.12 Å [SbO₆ octahedron, uneven bonds, angles 77 to 96°]. O1 has 2 Sb at 1.92 Å (127° apart). O2 has 2 Sb at 1.90 and 1.93 Å (138° apart). O3 has 3 Sb (1 at 2.05, 1 at 2.09 and 1 at 2.12 Å). The shortest Sb–Sb distance is 3.25 Å.", "Formation energy: −1.330 eV per atom, from rhombohedral Sb (space group R-3m) and O₂ molecules.", "Magnetism: no moments survive from a start with parallel spins.", "Band gap (SCAN): 1.24 eV, indirect, from a point near k = (0.24, 0, −0.14) to Γ. At their nearest, the two edges' k-points lie 0.18 Å⁻¹ apart. The least direct gap is 1.29 eV, at Γ. Here k is in the reciprocal axes of the conventional cell."]}, "run_times": {"this_calculation": ["VASP, SCAN single point (14 atoms, 36 k-points, spin-polarised, light settings): 5.1 min on 4 vCPUs (AMD EPYC).", "VASP, SCAN single point (14 atoms, 120 k-points): 76 s on 16 vCPUs (AMD EPYC).", "The learned potential PET-OMat, finite-difference Hessian to precondition DFT's relaxation (14 atoms): 14 s on 4 vCPUs (AMD EPYC).", "VASP, SCAN relaxation (14 atoms, 36 k-points, 4 steps): 3.8 min on 16 vCPUs (AMD EPYC).", "VASP, SCAN single point with band energies (14 atoms, 60 k-points, bands at 150 k-points): 4.5 min on 16 vCPUs (AMD EPYC).", "Together these used 2.9 vCPU-hours."]}}